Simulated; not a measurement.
{"what": "Modifying a surface, as before an etch: added N, on bare RuAl(110)", "coverage": "1 N atom in the cell, which is 1.0 per nm², or 1/8 for each (1×1) cell of the unreconstructed face", "series": "The coverage changes, through 1, 4, 8, 12 and 16 in the cell.", "method": "Plane-wave PAW DFT in our DFT code, with a smooth cutoff centred on 570 eV, a Γ-centred 3×3 mesh, a dipole correction, and Gaussian smearing of 0.2 eV, extrapolated to zero. Slabs and gases were relaxed in r²SCAN+rVV10. RPBE and rev-vdW-DF2 are single points on the r²SCAN+rVV10 structures and lattice, and of those only rev-vdW-DF2 has dispersion. The cell keeps the untreated lattice, so a modified layer can be strained. Energies have no zero-point, thermal or spin–orbit terms, and none is a barrier. Each slab's energy had a search for lower electronic states, spin-polarised ones included. Each gas is the lowest of a few shapes, in each functional's own lowest spin, which needn't be the measured ground state.", "starting_surface": "Al₃₂Ru₃₂, over 100.2 Å². The slab was cut from the bulk crystal, with 4 atomic layers. The lowest 2 are held at the bulk's places. In r²SCAN+rVV10 this slab is slightly lower with weak magnetic moments, which may be an artefact of the functional.", "search": "Basin hopping with short anneals, on the learned potentials PET-MAD-XS and PET-MAD-S (1.6), which have no spin, tried 5,611 structures, with the added atoms on the surface, in its bonds and beneath it. The lowest structures with other added elements were also tried here, first on a learned potential. The surface's own atoms could move, but none was added or lost. A structure didn't count if a molecule had come off, if two like added atoms had bonded, if one lay among the held atoms, or if it stood over 6 Å above the starting top. DFT calculated 3 of them and relaxed 1, with PET-MAD-S choosing the optimiser's steps. The lowest in this cell needn't be the real surface's form, nor one that it can reach.", "known_errors": "This kind's check against measurements passed for structures, and missed for energies and levels. In r²SCAN+rVV10, 25 bond lengths of adatoms on metals, Si and Ge were off by a mean 1.3% (0.03 Å), and the commonest site was right in all 30 layers, though for I on Ni(100) the lowest structure was a rebuilt one, and not the measured overlayer. It overbound H, O, Cl and I on metals by a mean 12% of the bond to the free atom (0.41 eV in 14 cases, against a mark of 8%), and by 28% in the four with a halogen. On those 14, rev-vdW-DF2 erred by 12% and RPBE by 5%. They take the lowest calculated coverage, which can be below the measured one. In r²SCAN+rVV10, eight changes of a work function, ionisation energy or electron affinity were off by a mean 38% (0.51 eV, against a mark of 25%), and 11 of 12 measured signs were right. The largest error was 87% (2.6 eV), for O on diamond, where the search found a rebuilt layer that the real surface needn't have. Against nine measured enthalpies of reactions among main-group gases, the bare electronic energies were off by a mean 2% (0.16 eV) in r²SCAN+rVV10, 8% in RPBE, 5% in rev-vdW-DF2 and 2% in HSE06. Against four of tungsten's fluorides, which also lack spin–orbit coupling, r²SCAN+rVV10 overbound by a mean 7% (0.9 eV). Removal energies haven't been checked against measurements, and aren't etch rates. They can jump by several eV between coverages, with how well the hole heals. Of about 1,600 whose remaining atoms another calculation also reached, a fifth were over 10% lower with the rest in its lowest known form. RPBE's removal energies can be far below the others'. In one test each on Si, TiN and HfO₂, relaxing the slabs in RPBE at its own volume raised them by 1, 5 and 19% (up to 0.65 eV), which closed under a fifth of that difference. A second search, twice as hard and from another seed, ended over 0.05 eV a cell above or below the first in 3 of 78 plain overlayers, and in 33 of 76 rebuilt layers. Those 33 differed by a median 3% of the mean reaction energy (0.04 eV), and four by over 10%. On the same structures and one k-point, VASP differed from our DFT code by a mean 0.7% in both 173 reaction energies (0.01 eV) and 100 removal energies (0.03 eV).", "doubts": ["Some of these results are doubtful; see the notes after them."], "lowest_structure_in_r²SCAN+rVV10": "The added atoms lie on the surface, and break none of its back bonds.", "reaction_energies_eV (negative is downhill)": [{"reaction": "1/2 N₂(g) → N(surface)", "mean_from_the_starting_surface": {"r²SCAN+rVV10": -0.98, "RPBE": -0.41, "rev-vdW-DF2": -0.86}, "methods_on_its_sign": "they agree"}, {"reaction": "N(g) → N(surface)", "mean_from_the_starting_surface": {"r²SCAN+rVV10": -5.78, "RPBE": -5.47, "rev-vdW-DF2": -6.02}, "methods_on_its_sign": "they agree"}, {"reaction": "NH₃(g) → N(surface) + 3/2 H₂(g)", "mean_from_the_starting_surface": {"r²SCAN+rVV10": 0.01, "RPBE": 0.39, "rev-vdW-DF2": -0.02}, "methods_on_its_sign": "too near zero to tell"}], "taking_off_an_atom": {"about": "The energy to take one atom of the surface into the gas, alone or with ligands from within 5 Å. PET-MAD-S ranked up to 12 unlike atoms that have enough within that reach, mostly with only their own and the nearest others, and DFT relaxed what the easiest of those left behind. That had no further search, so each value is an upper bound on its reaction's energy in this cell. A lone atom was taken from a modified site. Bonds and moves are net changes, since a like atom can drop into the hole. Only these products were tried.", "from_this_surface": [{"leaves_as": "Ru(g)", "its_unpaired_electrons_in_r²SCAN+rVV10": 4, "energy_eV": {"r²SCAN+rVV10": 8.21, "RPBE": 7.41, "rev-vdW-DF2": 8.52}, "methods_on_the_sign": "they agree", "bonds_cut": {"Al–Ru": 6, "Ru–N": 1}, "atoms_tried": 1, "largest_move_of_the_rest_Å": 0.85, "doubts": ["Some of these results are doubtful; see the notes after them."], "notes_on_the_results": {"doubts": ["It's magnetic in r²SCAN+rVV10 (4.3 μB over all atoms) but hardly or not at all in RPBE, so that may be r²SCAN's known excess of magnetism."]}}], "from_the_starting_surface": [{"leaves_as": "Ru(g)", "its_unpaired_electrons_in_r²SCAN+rVV10": 4, "energy_eV": {"r²SCAN+rVV10": 7.37, "RPBE": 6.73, "rev-vdW-DF2": 7.73}, "methods_on_the_sign": "they agree", "bonds_cut": {"Al–Ru": 6}, "atoms_tried": 1, "largest_move_of_the_rest_Å": 0.07, "doubts": ["Some of these results are doubtful; see the notes after them."], "notes_on_the_results": {"doubts": ["It's magnetic in r²SCAN+rVV10 (4.3 μB over all atoms) but hardly or not at all in RPBE, so that may be r²SCAN's known excess of magnetism."]}}]}, "the_modified_layer": {"about": "All in r²SCAN+rVV10, as means over each group. For the surface's own atoms, two numbers are the values before and after the modification. Bonds are judged by distance. A back bond joins two of the starting surface's atoms, other than H and terminal groups, and counts as broken once it's 25% longer or another atom has gone into it. ICOHP (more negative for a stronger covalent bond, and not a bond energy) and the bond order ICOBI come from our DFT code's own, still provisional projection, and compare only between bonds of the same elements. Bader's charges are left out where their basins are in doubt. Löwdin's depend on the projection, and show only trends.", "added_atoms": [{"atoms": "1 N, bonded to 1 Al and 2 Ru", "height_over_those_Å": 1.04, "Bader_charge_e": -1.15, "Löwdin_charge_e": -0.49, "N–Ru": {"length_Å": 1.843, "ICOHP_eV": -6.2, "ICOBI": 0.98}, "N–Al": {"length_Å": 2.028, "ICOHP_eV": -4.77, "ICOBI": 0.53}}], "lowest_and_highest_added_atom_over_the_starting_top_Å": [1.08, 1.08], "mean_distance_to_the_nearest_like_added_atom_Å": {"N": 10.31}, "the_surface's_atoms": [{"atoms": "1 Al, bonded to 1 N of the added atoms", "rise_Å": 0.04, "Bader_charge_e": [1.72, 2.0], "change_of_Löwdin_charge_e": 0.21, "back_bonds_an_atom": {"before": 6.0, "kept": 6.0}, "kept_back_bonds": {"to": "Ru", "length_Å": [2.574, 2.589], "ICOHP_eV": [-1.89, -1.62], "ICOBI": [0.346, 0.278]}}, {"atoms": "2 Ru, bonded to 1 N of the added atoms", "rise_Å": 0.06, "Bader_charge_e": [-1.83, -1.03], "change_of_Löwdin_charge_e": 0.23, "size_of_the_Hirshfeld_moment_μB": [0.3, 0], "back_bonds_an_atom": {"before": 6.0, "kept": 6.0}, "kept_back_bonds": {"to": "Al", "length_Å": [2.577, 2.644], "ICOHP_eV": [-1.95, -1.62], "ICOBI": [0.367, 0.281]}}], "broken_back_bonds_in_the_cell": 0, "the_cell's_net_and_summed_absolute_moments_μB": {"before": [0.01, 6.2], "after": [1.83, 4.0], "note": "2.9 of that last sum lies on the held atoms at the slab's back, and not in the modified layer."}}, "levels_eV": {"work_function_before_and_after": {"r²SCAN+rVV10": [4.83, 4.94], "RPBE": [4.58, 4.7], "rev-vdW-DF2": [4.93, 5.05]}, "its_change": {"r²SCAN+rVV10": 0.11, "RPBE": 0.12, "rev-vdW-DF2": 0.12}}, "other_structures": {"others_that_r²SCAN+rVV10_relaxed_to_within_0.01_to_0.2_eV_a_cell": 0}, "structure": {"about": "Relaxed in r²SCAN+rVV10, in Cartesian Å, and without its 32 deepest atoms.", "cell": [[11.907, 0.0, 0.0], [-5.954, 8.42, 0.0], [0.0, 0.0, 26.0]], "added": ["N 7.44 3.66 9.38"], "others": ["Ru 8.87 4.21 8.35", "Ru 6.01 4.21 8.35", "Al 7.44 1.93 8.32", "Ru -0.03 4.20 8.30", "Ru 3.01 4.20 8.30", "Al -1.50 6.30 8.30", "Al 4.48 6.30 8.30", "Ru 11.88 0.02 8.29", "Ru 3.00 0.02 8.29", "Al 1.49 6.28 8.29", "Ru 3.01 8.37 8.29", "Ru -0.03 8.37 8.29", "Al 1.49 2.12 8.29", "Al -1.48 2.10 8.26", "Al 4.45 2.10 8.26", "Al -4.47 6.44 8.25", "Ru 5.96 2.12 6.22", "Ru 8.93 2.12 6.22", "Al 1.49 4.21 6.22", "Ru -2.98 6.29 6.21", "Ru 5.96 6.29 6.21", "Al 1.49 8.41 6.20", "Al 1.49 0.00 6.19", "Ru 0.00 6.32 6.19", "Ru 2.98 6.32 6.19", "Al 4.47 8.42 6.18", "Al -1.49 8.42 6.18", "Ru 2.97 2.10 6.18", "Ru 0.00 2.10 6.18", "Al 7.44 4.21 6.17", "Al -1.45 4.21 6.17", "Al 4.43 4.21 6.17"]}, "notes_on_the_results": {"doubts": ["It's magnetic in r²SCAN+rVV10 (4.0 μB over all atoms) but hardly or not at all in RPBE, so that may be r²SCAN's known excess of magnetism.", "Of the starting surface: It's magnetic in r²SCAN+rVV10 (6.2 μB over all atoms) but hardly or not at all in RPBE, so that may be r²SCAN's known excess of magnetism."]}, "run_times": ["r²SCAN+rVV10 relaxation of the starting surface in our DFT code, with other functionals' single points (64 atoms): 1,956 s on 16 vCPUs (AMD EPYC).", "r²SCAN+rVV10 relaxations of a gas in our DFT code, with other functionals' single points, 5 runs (1 to 4 atoms): 29 to 407 s each on 8 vCPUs (AMD EPYC, Intel Xeon).", "relaxations with the treatment undone, on the learned potential PET-MAD-S (1.6): 24 s on 32 vCPUs (Intel Xeon).", "r²SCAN+rVV10 relaxations of the surfaces that products leave behind, in our DFT code, with other functionals' single points, 2 runs (63 to 64 atoms): 566 to 1,396 s each on 32 vCPUs (AMD EPYC, Intel Xeon).", "basin hopping on the learned potentials PET-MAD-XS and PET-MAD-S (1.6), 2 runs (65 atoms): 392 to 454 s each on 16 vCPUs (AMD EPYC, Intel Xeon).", "r²SCAN+rVV10 relaxations of a coverage's candidates in our DFT code, with other functionals' single points (65 atoms): 3,600 s on 32 vCPUs (Intel Xeon).", "relaxations with a learned potential, and not DFT (65 atoms): 1 s on one shared H100."]}